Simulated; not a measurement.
{"formula": "FeAl2B2", "space_group": "P4/mbm", "property": "Raman spectrum", "method": {"name": "harmonic modes at Γ, from force constants by displacements in r²SCAN", "program": "The DFT code, with our own scripts for the modes and their symmetries", "known_error": "In our tests on 8 metals, half of 23 measured Raman lines were met within 2.1%, but three were 13 to 15% off."}, "notes": ["Only a few kinds of bond are examined in naming a mode's motion, so it may also stretch others.", "The lines' areas aren't calculated.", "Scattering by magnons is left out.", "The k-points can move a metal's low modes far: in our tests a denser mesh raised one by half in one metal, and made a large imaginary one real in another.", "The remaining notes are on the crystal's structure and ground state.", "r²SCAN puts the magnetic metals Cr, Fe and Co too low in energy beside many of their compounds, so one that has been made can seem unstable, most of all where that element is among its competing phases.", "r²SCAN can give a metal moments that are too large, or that the real one lacks, and can choose the wrong order."], "caution": "Some of these results are doubtful; see the notes after them.", "values": {"lines_allowed_by_symmetry": 8, "strongest_line_cm-1": null, "strongest_line_percent_of_area": null, "strongest_line_efficiency_1e-9_per_cm_per_sr": null, "total_efficiency_1e-9_per_cm_per_sr": null, "lines": [{"frequency_cm-1": 253, "symmetry": "B1g", "kinetic_energy_and_motion": "Al 97%"}, {"frequency_cm-1": 288, "symmetry": "Eg", "kinetic_energy_and_motion": "Al 98%"}, {"frequency_cm-1": 310, "symmetry": "A1g", "kinetic_energy_and_motion": "Al 97%"}, {"frequency_cm-1": 404, "symmetry": "B2g", "kinetic_energy_and_motion": "Al 100%"}, {"frequency_cm-1": 531, "symmetry": "B1g", "kinetic_energy_and_motion": "B 97%; turns B₂ groups"}, {"frequency_cm-1": 612, "symmetry": "Eg", "kinetic_energy_and_motion": "B 98%; turns B₂ groups"}, {"frequency_cm-1": 817, "symmetry": "A1g", "kinetic_energy_and_motion": "B 97%; stretches B–B"}, {"frequency_cm-1": 848, "symmetry": "B2g", "kinetic_energy_and_motion": "B 100%; stretches B–B"}], "optical_modes_by_where_symmetry_allows_them": {"Raman": "2A1g + 2B1g + 2B2g + 2Eg", "infrared": "2A2u + 5Eu", "neither Raman nor infrared": "A1u + 2A2g + 2B1u"}}, "structure": {"cell": {"a": 5.497, "c": 3.153}, "sites": [["Fe", "2a", 0, 0, 0], ["Al", "4h", 0.1855, 0.6855, 0.5], ["B", "4g", 0.3906, 0.8906, 0]], "relaxed_in": "r²SCAN", "starting_structure": "a calculated one from the Alexandria database"}, "ground_state": {"method": "r²SCAN", "program": "dft", "energy_above_hull_meV_per_atom": 68, "magnetic_order": "antiferromagnetic", "kind_of_order_is_decided_in_this_method": false}, "notes_on_the_results": {"notes": ["In r²SCAN the crystal has no gap, so any laser would be in resonance.", "A separate calculation of its harmonic spectrum, by frozen waves, found no imaginary mode at its own wavevectors.", "The remaining notes are on the crystal's structure and ground state.", "The magnetic order is undecided, since the lowest states are too close to rank with confidence."]}, "run_times": {"this_property": ["r²SCAN finite-difference Γ-point phonons with their ground state (10 atoms, 900 k-points, spin-polarised): 5.7 min on 16 vCPUs (AMD EPYC)."]}}